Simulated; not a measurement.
{"what": "The passage of one Na atom through monolayer 1H-WSe₂ with no defect.", "series": ["Metals through monolayer 1H-WSe₂ with no defect (the metal changes)", "Na through monolayer 1H-WSe₂ with no defect, under biaxial tension (the strain changes)", "Na through openings in monolayer 1H-WSe₂ (the opening changes)", "Na through sheets with no defect (the sheet changes)"], "method": "Plane-wave PAW DFT in our DFT code, with a smooth cutoff about 450 eV, Gaussian smearing of 0.01 eV, a dipole correction and a search for lower electronic states at each minimum and top. Structures, and every value that names no other method, are from r²SCAN+rVV10 on Γ alone, at its own lattice constant. The values of HSE06+rVV10, rev-vdW-DF2, RPBE are single points at those structures, and not their own minima or saddles. HSE06's rVV10 has our DFT code's own fitted damping. RPBE has no dispersion. Each value under energies includes the change that r²SCAN+rVV10 gave on a Γ-centred 3×3 k-mesh. The periodic cell is neutral, with one guest, and the sheet free-standing, with no substrate, metal film or field. Energies are static, with no zero-point or thermal terms, and with collinear spin and no spin–orbit coupling.", "search": "The learned potential PET-MAD-S 1.6 proposed the structures: it dropped the atom on up to ten spots of each face (or of one, where they're alike) and put it at 16 random places in the sheet, all within 2.5 Å of the cell's middle, and relaxed 7 ways through, of which 3 had their minima relaxed in DFT. The minima and tops given here were then relaxed in r²SCAN+rVV10, with every atom free and the cell fixed, the tops by a climbing elastic band. The atom was also dropped on any of the usual sites that those lacked in r²SCAN+rVV10 itself. The path is the lowest over all those hops, which may be joined through copies by symmetry. Hops that looked far lower than the highest weren't climbed. No path was tried on which the atom stays behind in place of one of the sheet's, so a lower route may exist. The landings and the path were chosen on the coarser k-mesh. In choosing the deepest minimum, one more within 0.15 eV of the lowest was also compared on the finer one.", "lab_check": "The barriers are unchecked, as we found no measured one for a metal's passage through a known opening. Against related measurements, mostly on supported sheets or bulk crystals, r²SCAN+rVV10 missed two of our marks. Taking a top under the free atom's energy plus 0.3 eV as passable, it gave 4 of 5 reported outcomes (3 of them inferred with DFT's help), but not the only one that was blocked, Au at bilayer silica. For K on graphene it gave a binding 46% (0.46 eV) stronger, and a height just over 7% lower, than those on graphite, against marks of 25% and 7%. It met our marks on 6 bond lengths in graphene's holes (1.2% off on average; 4 are EXAFS fits of N-doped carbon powders) and on adatoms' sites and magnetism (5 of 6 right, but not Co's site).", "known_errors": "The search can miss a lower path or minimum. A second one, with other random starts and twice the effort, moved 5 of 58 random cases' barriers by over 0.1 eV: one down by 0.4 eV (53%), and four up by 8 to 14%. Another learned potential led DFT to a barrier over 0.1 eV lower in 2 of 27 (by 4 to 5%), and to such a deeper minimum in 1 of 28 (by 7% of its binding). Cells about twice as large moved 10 barriers by 0.05 eV on average (1.5% of their mean, but 45% of the smallest), and their binding energies by up to 7%, though the cases that depend most on the k-mesh weren't among them. In 4 cases VASP, on the same structures, differed by up to 0.02 eV in the barrier (at most 8%) and up to 0.13 eV in the binding energy (29% of that one).", "definitions": "A minimum counts if the guest has pulled none of the sheet's atoms from its place, or else only where no other was found. A landing is the lowest such one that an atom dropped from that side relaxed into, which can lie within the sheet, or at which the proposed paths stopped at over 2.2 Å from the middle on that side, if the way from there has the same top. A barrier is the path's top over that landing, so it leaves out the energy to get away again afterwards. The binding energy is the free atom's and the empty sheet's, less that of the deepest minimum that counts, which needn't lie on the path. A height is over the sheet's middle plane, as that lies about the atom. The solid metal is bcc Na.", "empty_sheet": {"cell": "W27Se54", "unstrained_lattice_constant_A": 3.299, "faces_are_alike": true, "widest_straight_channel_radius_to_the_nuclei_A": 1.9, "cell_moment_muB": {"r²SCAN+rVV10": 0.0, "HSE06+rVV10": 0.0, "rev-vdW-DF2": 0.0, "RPBE": 0.0}, "highest_filled_and_lowest_empty_level_from_the_upper_vacuum_eV": {"r²SCAN+rVV10": [-5.34, -3.64], "HSE06+rVV10": [-5.56, -3.5]}}, "free_atom_moment_muB": {"r²SCAN+rVV10": 1.0, "HSE06+rVV10": 1.0, "rev-vdW-DF2": 1.0, "RPBE": 1.0}, "energies": {"barrier_from_above_eV": {"r²SCAN+rVV10": 6.1, "HSE06+rVV10": 6.09, "rev-vdW-DF2": 6.05, "RPBE": 6.21}, "binding_energy_eV": {"r²SCAN+rVV10": 0.8, "HSE06+rVV10": 0.73, "rev-vdW-DF2": 0.52, "RPBE": 0.17}, "top_over_the_free_atom_eV": {"r²SCAN+rVV10": 5.3, "HSE06+rVV10": 5.35, "rev-vdW-DF2": 5.53, "RPBE": 6.03}, "deepest_minimum_over_the_solid_metal_eV": {"r²SCAN+rVV10": 0.33}, "top_over_the_solid_metal_eV": {"r²SCAN+rVV10": 6.43}}, "agreement": {"barrier_from_above": "The 4 functionals span 0.16 eV (3% of r²SCAN+rVV10's value), and agree on the sign.", "binding_energy": "The 4 functionals span 0.63 eV (79% of r²SCAN+rVV10's value), and agree on the sign.", "top_over_the_free_atom": "The 4 functionals span 0.73 eV (14% of r²SCAN+rVV10's value), and agree on the sign."}, "rates": {"about": "log₁₀ of the passages a second of an atom at the upper landing, by Arrhenius's law with an assumed, and not calculated, attempt frequency of 10¹³ per second. It leaves out getting away on the far side, and the atom's leaving by easier ways.", "at_100_C": {"r²SCAN+rVV10": -69.4, "HSE06+rVV10": -69.3, "rev-vdW-DF2": -68.7, "RPBE": -70.9, "spread_in_decades": 2.2}, "at_400_C": {"r²SCAN+rVV10": -32.7, "HSE06+rVV10": -32.6, "rev-vdW-DF2": -32.3, "RPBE": -33.5, "spread_in_decades": 1.2}}, "landing_from_above": {"height_A": 3.75, "nearest_neighbours_A": {"Se": [2.86, 2.86, 2.86]}, "guest_hirshfeld_moment_muB": 0.01, "guest_bader_charge_e": 0.9, "largest_move_of_a_sheet_atom_A": 0.03, "cell_moment_muB": {"r²SCAN+rVV10": 1.0, "HSE06+rVV10": 1.0, "rev-vdW-DF2": 1.0, "RPBE": 1.0}, "about_the_moments": "On the finer k-mesh r²SCAN+rVV10 gives the cell 0.56 μB, so these moments, and the splitting of any levels, come partly from the coarser one.", "highest_filled_and_lowest_empty_level_from_the_upper_vacuum_eV": {"r²SCAN+rVV10": [-3.01, -2.93], "HSE06+rVV10": [-3.1, -2.83]}}, "top_of_the_path": {"height_A": -0.27, "nearest_neighbours_A": {"W": [2.4, 2.87, 3.0, 3.33], "Se": [2.42, 2.51, 2.81, 2.93]}, "guest_hirshfeld_moment_muB": 0.01, "guest_bader_charge_e": 0.77, "sheet_bonds_opened": ["Se–W from 2.53 to 4.24 Å", "Se–W from 2.53 to 4.59 Å"], "sheet_bonds_made": ["Se–W from 4.16 to 2.62 Å", "Se–W from 4.16 to 2.62 Å"], "largest_move_of_a_sheet_atom_A": 1.67, "cell_moment_muB": {"r²SCAN+rVV10": 1.0, "HSE06+rVV10": 1.0, "rev-vdW-DF2": 1.0, "RPBE": 1.0}, "highest_filled_and_lowest_empty_level_from_the_upper_vacuum_eV": {"r²SCAN+rVV10": [-4.8, -4.43], "HSE06+rVV10": [-5.03, -4.29]}, "energy_of_bending_the_sheet_alone_eV": 6.13}, "path": {"about": "From above to below, in r²SCAN+rVV10, without the finer mesh. Energies count from the landing from above, and the images' include the smearing's entropy.", "steps": [{"minimum_eV": 0.0, "height_A": 3.75, "nearest_neighbours_A": {"Se": [2.86, 2.86, 2.86]}}, {"hop": "climbed", "top_eV": 6.13, "images_height_A": [3.75, 3.56, 2.23, 0.77, -0.27, -1.36, -2.49, -3.52, -3.75], "images_eV": [0.0, 3.14, 4.86, 6.07, 6.13, 5.72, 4.48, 2.81, 0.0], "images_cell_moment_muB": [1.0, 1.0, 1.0, 1.0, 1.0, 1.0, 1.0, 1.0, 1.0]}, {"minimum_eV": 0.0, "height_A": -3.75, "nearest_neighbours_A": {"Se": [2.86, 2.86, 2.86]}}], "higher_paths_tops_eV": [6.8, 7.11]}, "structures": {"about": "Cartesian positions in Å, from r²SCAN+rVV10, of the guest and of 24 of the sheet's atoms about its way.", "cell": [[14.846, 8.572, 0.0], [-14.846, 8.572, 0.0], [0.0, 0.0, 17.0]], "empty": ["W 3.30 1.90 0.00", "Se -3.30 3.81 1.67", "Se -3.30 3.81 -1.67", "W 0.00 1.90 0.00", "Se 1.65 0.95 1.67", "Se 1.65 0.95 -1.67", "W -1.65 4.76 0.00", "Se 0.00 3.81 1.67", "Se 0.00 3.81 -1.67", "W 1.65 4.76 0.00", "W 0.00 -3.81 0.00", "W -1.65 -0.95 0.00", "Se 0.00 -1.90 1.67", "Se 0.00 -1.90 -1.67", "W 1.65 -0.95 0.00", "Se 3.30 -1.90 1.67", "Se 3.30 -1.90 -1.67", "Se -3.30 -1.90 1.67", "Se -3.30 -1.90 -1.67", "Se -4.95 0.95 1.67", "Se -4.95 0.95 -1.67", "W -3.30 1.90 0.00", "Se -1.65 0.95 1.67", "Se -1.65 0.95 -1.67"], "landing_from_above": ["Na 0.00 1.91 3.76", "W 3.32 1.92 0.00", "Se -3.31 3.82 1.67", "Se -3.31 3.81 -1.67", "W 0.00 1.90 0.01", "Se 1.68 0.94 1.65", "Se 1.65 0.95 -1.64", "W -1.67 4.77 0.00", "Se 0.00 3.84 1.65", "Se 0.00 3.81 -1.64", "W 1.67 4.77 0.00", "W 0.00 -3.81 0.00", "W -1.64 -0.98 0.00", "Se 0.00 -1.92 1.67", "Se 0.00 -1.91 -1.67", "W 1.64 -0.98 0.00", "Se 3.31 -1.92 1.66", "Se 3.30 -1.91 -1.66", "Se -3.31 -1.92 1.66", "Se -3.30 -1.91 -1.66", "Se -4.96 0.95 1.66", "Se -4.95 0.95 -1.66", "W -3.32 1.92 0.00", "Se -1.68 0.94 1.65", "Se -1.65 0.95 -1.64"], "top_of_the_path": ["Na -0.66 1.67 -0.32", "W 3.69 1.64 0.02", "Se -3.30 3.73 1.61", "Se -3.31 3.77 -1.69", "W 1.45 2.74 0.02", "Se 1.79 0.88 1.67", "Se 1.82 0.89 -1.66", "W -1.70 4.82 -0.02", "Se 0.02 3.97 1.67", "Se 0.07 4.01 -1.68", "W 1.62 5.24 0.02", "W -0.03 -3.78 -0.01", "W -1.88 -1.06 -0.06", "Se -0.07 -1.84 1.59", "Se -0.04 -1.85 -1.65", "W 1.76 -1.04 -0.01", "Se 3.36 -1.94 1.69", "Se 3.38 -1.95 -1.69", "Se -3.43 -2.00 1.67", "Se -3.48 -2.05 -1.71", "Se -5.07 0.89 1.66", "Se -5.14 0.87 -1.71", "W -3.52 1.83 -0.07", "Se -1.93 0.77 1.66", "Se -2.13 0.66 -1.96"]}, "run_times": ["relaxation with r²SCAN+rVV10 in our DFT code (3 atoms): 8 s on 8 vCPUs (AMD EPYC).", "starting structures, relaxed by the learned potential PET-MAD-S 1.6 (81 atoms): 38 s on 4 vCPUs (AMD EPYC).", "r²SCAN+rVV10 relaxations in our DFT code, with searches for lower electronic states, 7 runs (81 to 82 atoms): 138 to 2,112 s each on 16 vCPUs (AMD EPYC).", "a search for resting places and paths, by the learned potential PET-MAD-S 1.6 (82 atoms): 1,461 s on 8 vCPUs (AMD EPYC).", "r²SCAN+rVV10 climbing elastic band in our DFT code, with a search for lower electronic states at its top, 3 runs (82 atoms): 970 to 3,337 s each on 16 vCPUs (AMD EPYC).", "single points in our DFT code, with searches for lower electronic states, by r²SCAN+rVV10, rev-vdW-DF2, RPBE, 5 runs (1 to 82 atoms): 30 to 5,766 s each on 16 vCPUs (AMD EPYC, Intel Xeon 6975P-C).", "HSE06+rVV10 single point in our DFT code, started from r²SCAN+rVV10's, with searches for lower electronic states, 3 runs (1 to 82 atoms): 17 to 71 s each on one H200.", "single points in our DFT code, with searches for lower electronic states, by r²SCAN+rVV10 (81 atoms): 274 s on 16 vCPUs (AMD EPYC).", "HSE06+rVV10 single point in our DFT code, started from r²SCAN+rVV10's, with searches for lower electronic states (81 atoms): 42 s on one H100.", "r²SCAN+rVV10 relaxation of the solid metal in our DFT code (1 atoms): 9 s on 8 vCPUs (AMD EPYC)."]}